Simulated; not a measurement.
{"formula": "Sr2Sb2O7", "space_group": "Imma", "property": "surface energy and band edges", "of": {"face": "(0 0 1)", "termination": "half a plane of O, with half a plane of Sr2Sb2 at 0.54 Å, half a plane of O at 1.07 Å and O at 1.72 Å beneath it as cut"}, "method": {"name": "r²SCAN on a slab, with HSE06 for the band edges that are marked so", "program": "dft", "known_error": "In our tests on ten faces, ionisation energies were on average 0.4 eV off in HSE06 and 0.8 in r²SCAN, and up to 1.1 and 1.7 too low (MgO), and seven faces' affinities 0.3 and 0.4 eV off on average, and up to 0.9 and 1.2; the surface energy is untested."}, "notes": ["The band edges are the crystal's own, and leave out the face's states in the gap.", "The cut isn't flat, but goes round some atoms.", "The cut breaks 10.3 Sr–O (2.37 to 2.86 Å) and 7.7 Sb–O (1.93 to 1.98 Å) bonds per nm², for the two new faces together.", "The slab is bare and stoichiometric. A learned potential (PET-OMat) chose its cut and starting positions, from which r²SCAN relaxed it, with its middle held. A reconstruction may have been missed.", "The values leave out spin–orbit coupling.", "The remaining notes are on the crystal's structure and ground state.", "The gap in r²SCAN is typically 20 to 30% too narrow, by our tests."], "values": {"surface_energy_J_per_m2": 1.56, "ionisation_energy_eV": 6.4, "electron_affinity_eV": 4.09, "ionisation_energy_hse06_eV": 7.24, "electron_affinity_hse06_eV": 3.9, "gap_at_face_eV": 0.66, "filled_surface_states_above_valence_top_eV": 1.36, "empty_surface_states_below_conduction_bottom_eV": 0.28, "tensile_surface_stress_averaged_over_directions_N_per_m": 0.1, "outer_atoms_move_out_from_slab_middle_A": {"O": 0.11}}, "structure": {"cell": {"a": 7.483, "b": 10.4, "c": 7.713}, "sites": [["Sr", "4a", 0, 0, 0], ["Sr", "4c", 0.25, 0.25, 0.25], ["Sb", "4b", 0, 0, 0.5], ["Sb", "4d", 0.25, 0.25, 0.75], ["O", "4e", 0, 0.25, 0.8467], ["O", "8h", 0, 0.0913, 0.2819], ["O", "16j", 0.203, 0.1188, 0.5695]], "relaxed_in": "r²SCAN", "starting_structure": "a calculated one from the Materials Project", "slab": {"atoms": 110, "thickness_A": 19.3, "surface_cell": {"a": 7.48, "b": 10.4, "gamma": 90.0}}}, "ground_state": {"method": "r²SCAN", "program": "dft", "energy_above_hull_meV_per_atom": 0, "magnetic_order": "none"}, "run_times": {"this_property": ["The learned potential PET-OMat, first guess at the structure, which DFT may not use (22 atoms): 12 s on 4 vCPUs (Intel Xeon).", "The learned potential PET-OMat, screening and relaxations of candidate slabs, 5 runs (at most 128 atoms): from 87 s (1 face) to 7.5 min (13 faces) on 16 vCPUs, summing to 15 min.", "r²SCAN single point, 28 runs: from 15 s (44 atoms, 24 k-points) to 15 min (132 atoms, 40 k-points, cell with vacuum) on 16 vCPUs (AMD EPYC), summing to 67 min.", "r²SCAN single point, 5 runs (22 atoms): from 14 s (36 k-points) to 28 s (108 k-points) on 4 vCPUs (AMD EPYC), summing to 95 s.", "r²SCAN relaxation in a fixed cell, 4 runs (cell with vacuum): from 54 s (66 atoms, 6 k-points, 6 steps) to 3.2 min (132 atoms, 6 k-points, 6 steps) on 16 vCPUs (AMD EPYC), summing to 8.6 min.", "r²SCAN single point with band energies, 2 runs (cell with vacuum): 3.9 min (110 atoms, 12 k-points, bands at 14 k-points) and 6.4 min (132 atoms, 6 k-points, bands at 17 k-points) on 16 vCPUs (AMD EPYC).", "r²SCAN single point with band energies (22 atoms, 3×3×3 k-mesh, bands at 1 k-point): 10 s on 4 vCPUs (AMD EPYC).", "HSE06 single point with band energies (22 atoms, 3×3×3 k-mesh, bands at 2 k-points): 26 s on 16 vCPUs (AMD EPYC).", "HSE06 single point, 2 runs (cell with vacuum): 29 min (88 atoms, 2 k-points) and 2.0 h (66 atoms, 6 k-points) on 16 vCPUs (AMD EPYC).", "Together these used 67 vCPU-hours.", "These runs were for 8 cuts of its faces together."]}}